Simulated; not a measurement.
{"formula": "K2NaPuO5", "space_group": "Immm", "property": "relaxed structure and formation energy", "method": {"name": "r²SCAN", "program": "dft", "known_error": "On compounds of Pa to Cm in our tests, with or without rVV10, it missed over 50 measured formation enthalpies by 0.07 to 0.08 eV per atom and 147 volumes by 2.2% on average."}, "notes": ["A learned potential took the relaxation's first steps, and DFT finished it. No distortion of lower symmetry was looked for, except any that an order of spins or orbitals brings, so the crystal may be unstable against one.", "The values with spin–orbit coupling rest on a further run, with no atom moved and the spins started along c. All the others leave it out. With Pa to Cm we haven't tested the coupling's effect on the formation energy, which can differ much between functionals.", "The hull is built from a list of measured and predicted phases of these elements, in the same method. Most of those were relaxed by a learned potential and then loosely by DFT, which in a few left the potential's cell as it was.", "In our tests the cohesive energies of Th to Cm missed by up to 1 eV per atom.", "The density takes Pu's mass number as 244.", "A label such as O1 counts that element's sites, in the structure's order.", "The formation energy is relative to bcc K, bcc Na, distorted δ-Pu (not its usual form, antiferromagnetic in r²SCAN, unlike the real metal) and O₂ molecules.", "Our list of phases has no other structure of this formula, so none was compared.", "A partly filled 5f shell has several states in r²SCAN, and a calculation can end in one that is up to 0.1 eV per atom above the lowest, with another gap and another ranking of the magnetic orders.", "The moments on plutonium are the spins alone, without the orbital moment, which opposes the spin and is usually as large or larger. The real moments on plutonium, and their order, may be quite different, or they may vanish.", "Plutonium has no stable isotope, so this crystal is radioactive.", "Its gap is called direct or indirect in the zone of the magnetic cell, which is twice as large as the crystal's primitive cell and folds its bands. r²SCAN puts the filled 5f levels of plutonium too high and the empty ones too low, so the real gap may be much wider than r²SCAN's, as it was by 1.5 to 2 eV in our tests of three dioxides.", "With spin–orbit coupling a gap in r²SCAN is usually too narrow, so it needn't be nearer the real one than the gap without.", "r²SCAN can choose the wrong magnetic order, or give one to a crystal that really has none."], "values": {"formation_energy_eV_per_atom": -2.185, "energy_above_hull_meV_per_atom": 68, "cohesive_energy_eV_per_atom": 4.43, "band_gap_eV": 1.84, "gap_is_direct": false, "least_direct_gap_eV": 1.89, "density_g_per_cm3": 4.55, "volume_Å3_per_atom": 17.26, "magnetic_order": "antiferromagnetic", "kind_of_order_is_decided_in_this_method": true, "net_moment_μB_per_formula_unit": 0.0, "formation_energy_with_spin_orbit_eV_per_atom": -2.252, "band_gap_with_spin_orbit_eV": 1.37, "dimensions_of_bonding": 3, "is_polar": false, "nearest_neighbours_Å": {"Pu–O": 1.93, "K–O": 2.63, "Na–O": 2.93}, "neighbours": {"K": "7 O (2 at 2.63, 1 at 2.74 and 4 at 2.87 Å)", "Na": "10 O (2 at 2.93 and 8 at 2.99 Å)", "Pu": "6 O (4 at 1.93 and 2 at 2.13 Å) [PuO₆ octahedron, uneven bonds]", "O1": "2 Pu at 2.13 Å (180° apart), 2 K at 2.74 Å and 2 Na at 2.93 Å", "O2": "1 Pu at 1.93 Å, 3 K (1 at 2.63 and 2 at 2.87 Å) and 2 Na at 2.99 Å"}, "shortest_distances_of_other_pairs_Å": {"K–Pu": 3.47, "Na–Pu": 3.62, "K–K": 3.7}, "lowest_mixture_of_other_formulas": [{"formula": "K4NaPu3O12", "space_group": "Im-3m", "share_of_atoms": 0.476, "formation_energy_eV_per_atom": -2.5, "structure_is_from": "Alexandria"}, {"formula": "K5PuO6", "space_group": "C2/m", "share_of_atoms": 0.267, "formation_energy_eV_per_atom": -2.114, "structure_is_from": "Alexandria"}, {"formula": "Na5PuO6", "space_group": "C2/m", "share_of_atoms": 0.209, "formation_energy_eV_per_atom": -2.166, "structure_is_by_analogy": true}, {"formula": "KO2", "space_group": "Immm", "share_of_atoms": 0.048, "formation_energy_eV_per_atom": -0.945, "structure_is_by_analogy": true}], "energy_above_that_mixture_meV_per_atom": 68}, "structure": {"cell": {"a": 4.256, "b": 5.862, "c": 12.452}, "sites": [["K", "4i", 0, 0, 0.2797], ["Na", "2b", 0, 0.5, 0.5], ["Pu", "2d", 0.5, 0, 0.5], ["O", "2c", 0.5, 0.5, 0], ["O", "8l", 0, 0.2693, 0.1105]], "relaxed_in": "r²SCAN", "before_relaxation": {"source": "a calculated one from the Alexandria database", "space_group": "Immm", "cell": {"a": 4.276, "b": 5.984, "c": 12.618}, "sites": [["K", "4i", 0, 0, 0.2785], ["Na", "2b", 0, 0.5, 0.5], ["Pu", "2d", 0.5, 0, 0.5], ["O", "2c", 0.5, 0.5, 0], ["O", "8l", 0, 0.2707, 0.1105]]}}, "run_times": {"relaxation_and_ground_state": ["The learned potential PET-OMat, first guess at the structure, which DFT may not use (9 atoms): 9 s on 4 vCPUs (AMD EPYC).", "r²SCAN single point, 12 runs: from 6 s (9 atoms, 64 k-points, light settings) to 53 s (18 atoms, 40 k-points, spin-polarised, light settings) on 4 vCPUs (AMD EPYC), summing to 4.3 min.", "r²SCAN single point, 6 runs (spin-polarised): from 10 s (18 atoms, 32 k-points, light settings) to 59 s (18 atoms, 150 k-points) on 16 vCPUs, summing to 2.4 min.", "r²SCAN relaxation (9 atoms, 64 k-points, spin-polarised, 6 steps): 56 s on 4 vCPUs (AMD EPYC).", "r²SCAN single point with band energies, 3 runs (18 atoms, 150 k-points, spin-polarised): from 26 s (bands at 79 k-points) to 68 s (bands at 80 k-points) on 16 vCPUs (AMD EPYC), summing to 2.2 min.", "r²SCAN+SOC single point with band energies, 2 runs (18 atoms, 3×3×3 k-mesh): 42 s (bands at 13 k-points) and 4.5 min (with a search for the band edges) on 16 vCPUs (AMD EPYC).", "Together these used 3.0 vCPU-hours."]}}